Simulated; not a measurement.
{"formula": "TlHgInI2", "space_group": "P2_1/m", "property": "electric field gradients and quadrupole couplings", "method": {"name": "r²SCAN+rVV10", "program": "dft", "known_error": "These runs use's own PAW data, which differ from the ground state's."}, "notes": ["The gradients are for atoms at rest. Vzz is the tensor's principal value of largest size. A coupling is the size of eQVzz/h, for the isotope's tabulated quadrupole moment Q (Stone, IAEA, INDC(NDS)-0833, 2021). A site's number counts its element's sites in the structure's order.", "Spin–orbit coupling is left out, which can move the gradients at and beside Tl, Hg, In and I. In our tests it moved some heavy elements' by next to nothing, and Bi's in Bi₂Se₃ by over half.", "We haven't compared a gradient at Tl and Hg with measurement, so the known error doesn't cover it.", "The remaining notes are on the crystal's structure and ground state.", "Without spin–orbit coupling, the gap in r²SCAN+rVV10 of a halide of Tl or Pb is typically about 10% too narrow.", "With spin–orbit coupling a gap in r²SCAN+rVV10 is usually too narrow, so it needn't be nearer the real one than the gap without."], "caution": "The crystal's structure or ground state is in some doubt; see the notes after the results.", "structure": {"cell": {"a": 8.931, "b": 4.965, "c": 8.602, "beta": 112.62}, "sites": [["Tl", "2e", 0.1319, 0.25, 0.1237], ["Hg", "2e", 0.4937, 0.25, 0.3825], ["In", "2e", 0.2974, 0.25, 0.6996], ["I", "2e", 0.698, 0.25, 0.0436], ["I", "2e", 0.9037, 0.25, 0.6289]], "relaxed_in": "r²SCAN+rVV10", "starting_structure": "a calculated one from the Alexandria database"}, "values": {"sites": {"Tl": {"Vzz_1e21_V_per_m2": 2.35, "asymmetry": 0.6}, "Hg": {"Vzz_1e21_V_per_m2": 3.51, "asymmetry": 0.77, "Vzz_axis": "at 83° to its shortest bond (to Tl)", "isotope": "201Hg", "quadrupole_coupling_size_MHz": 32.9, "highest_NQR_line_MHz": 18.0}, "In": {"Vzz_1e21_V_per_m2": 2.98, "asymmetry": 0.66, "isotope": "115In", "quadrupole_coupling_size_MHz": 55.6, "highest_NQR_line_MHz": 8.92}, "I1": {"Vzz_1e21_V_per_m2": -12.0, "asymmetry": 0.53, "isotope": "127I", "quadrupole_coupling_size_MHz": 200, "highest_NQR_line_MHz": 57.0}, "I2": {"Vzz_1e21_V_per_m2": 7.25, "asymmetry": 0.23, "isotope": "127I", "quadrupole_coupling_size_MHz": 121, "highest_NQR_line_MHz": 35.8}}}, "ground_state": {"method": "r²SCAN+rVV10", "program": "dft", "energy_above_hull_meV_per_atom": 43, "magnetic_order": "none"}, "notes_on_the_results": {"notes": ["The remaining notes are on the crystal's structure and ground state.", "The crystal's relaxation moved far from the starting structure."]}, "run_times": {"this_property": ["r²SCAN+rVV10 single point with electric field gradients (10 atoms, 120 k-points): 27 s on 4 vCPUs (Intel Xeon)."]}}